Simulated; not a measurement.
{"formula": "SrMn2P4", "space_group": "I4/mmm", "property": "relaxed structure and formation energy", "method": {"name": "r²SCAN", "program": "dft", "known_error": "On magnetic metals in our tests, it missed measured formation enthalpies by 0.08 eV per atom and volumes by 2% on average. Its competing phases and elements may have used any of our builds. Put on one zero, their energies agreed within 0.13 meV per atom in nine of ten, but about one magnetic run in fifty ended in another state."}, "notes": ["A learned potential took the relaxation's first steps, and DFT finished it. No distortion of lower symmetry was looked for, except any that an order of spins or orbitals brings, so the crystal may be unstable against one.", "The hull is built from a list of measured and predicted phases of these elements, in the same method. Most of those were relaxed by a learned potential and then loosely by DFT, which in a few left the potential's cell as it was.", "In our tests the cohesive energies of 22 transition metals missed by 0.4 eV per atom on average, and a compound carries its elements' errors in proportion.", "The states at the Fermi level are averaged over about 0.1 eV.", "r²SCAN can give a metal moments that are too large, or that the real one lacks, and can choose the wrong order."], "caution": "Some of these results are doubtful; see the notes after them.", "structure": {"cell": {"a": 6.795, "c": 5.455}, "sites": [["Sr", "2a", 0, 0, 0], ["Mn", "4d", 0, 0.5, 0.25], ["P", "8j", 0.2614, 0.5, 0]], "relaxed_in": "r²SCAN", "before_relaxation": {"source": "a calculated one from the Alexandria database", "space_group": "I4/mmm", "cell": {"a": 6.677, "c": 5.461}, "sites": [["Sr", "2a", 0, 0, 0], ["Mn", "4d", 0, 0.5, 0.25], ["P", "8j", 0.253, 0.5, 0]]}}, "values": {"formation_energy_eV_per_atom": -0.609, "energy_above_hull_meV_per_atom": 154, "cohesive_energy_eV_per_atom": 3.72, "band_gap_eV": 0.0, "states_at_fermi_level_per_eV_per_atom": 0.33, "unenhanced_sommerfeld_coefficient_mJ_per_K2_per_mol_of_atoms": 0.78, "density_g_per_cm3": 4.24, "volume_Å3_per_atom": 17.99, "magnetic_order": "antiferromagnetic", "kind_of_order_is_decided_in_this_method": true, "net_moment_μB_per_formula_unit": 0.0, "dimensions_of_bonding": 3, "is_polar": false, "nearest_neighbours_Å": {"Mn–P": 2.24, "Sr–P": 3.17}, "neighbours": {"Sr": "16 P (8 at 3.17 and 8 at 3.83 Å) and 8 Mn at 3.66 Å", "Mn": "4 P at 2.24 Å and 2 Mn at 2.73 Å [MnP₄ tetrahedron, angles 105 to 112°]", "P": "2 Mn at 2.24 Å, 2 P at 2.29 Å and 4 Sr (2 at 3.17 and 2 at 3.83 Å)"}, "lowest_mixture_of_other_formulas": [{"formula": "SrMn2P2", "space_group": "I4/mmm", "share_of_atoms": 0.556, "formation_energy_eV_per_atom": -0.997, "structure_is_by_analogy": true}, {"formula": "MnP4", "space_group": "P-1", "share_of_atoms": 0.318, "formation_energy_eV_per_atom": -0.347, "structure_is_from": "the Materials Project"}, {"formula": "SrP3", "space_group": "C2/m", "share_of_atoms": 0.127, "formation_energy_eV_per_atom": -0.784, "structure_is_from": "the Materials Project"}], "energy_above_that_mixture_meV_per_atom": 154}, "notes_on_the_results": {"notes": ["Through its 16 P, Sr shares faces with 10 Sr and 8 Mn, edges with 4 Sr, and corners with 8 Mn. Through its 4 P, Mn shares faces with 4 Sr, edges with 2 Mn, and corners with 4 Sr.", "The formation energy is relative to fcc Sr (ferromagnetic in r²SCAN, unlike the real metal; the moments lower that metal by about 8 meV per Sr atom), antiferromagnetic δ-Mn (lower in r²SCAN than its usual form) and black P (measured enthalpies usually start from red P or else from white P, which lies higher).", "Another structure of this formula, one built by analogy with a form of SrNi₂P₄, in space group Fddd, lies 7 meV per atom above the crystal.", "In its magnetic order, a distortion shifts atoms by up to 0.01 Å, which is averaged out in the structure that is given."]}, "run_times": {"relaxation_and_ground_state": ["The learned potential PET-OMat, first guess at the structure, which DFT may not use (7 atoms): 7 s on 4 vCPUs (AMD EPYC).", "r²SCAN single point, 16 runs: from 4 s (7 atoms, 256 k-points, light settings) to 13 s (7 atoms, 9×9×9 k-mesh, spin-polarised) on 4 vCPUs (AMD EPYC), summing to 2.5 min.", "r²SCAN single point, 10 runs (spin-polarised): from 7 s (14 atoms, 360 k-points) to 18 s (28 atoms, 192 k-points) on 16 vCPUs (AMD EPYC), summing to 1.9 min.", "r²SCAN relaxation, 8 runs (spin-polarised): from 8 s (7 atoms, 256 k-points, 9 steps) to 32 s (28 atoms, 96 k-points, 7 steps) on 16 vCPUs (AMD EPYC), summing to 2.2 min.", "r²SCAN relaxation (7 atoms, 7×7×7 k-mesh, 6 steps): 11 s on 4 vCPUs (AMD EPYC).", "r²SCAN single point with band energies (28 atoms, 192 k-points, bands at 66 k-points, spin-polarised): 47 s on 16 vCPUs (AMD EPYC).", "Together these used 89 vCPU-minutes."]}}